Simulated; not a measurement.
{"formula": "Ge2SiAs3", "space_group": "C2/m", "property": "orbital make-up of the electronic states", "method": {"name": "r²SCAN+rVV10, with Löwdin's projections of the states", "program": "our DFT code", "known_error": "In our tests on 61 crystals, our DFT code and VASP agreed within 0.05 eV on a centre and 1 point on a share nine times in ten, but another choice of orbitals often changes a share by 10 to 60% of itself, and typically moves a centre by 0.1 eV, or by 0.3 for an early metal's d and 0.7 for a metal's p."}, "notes": ["Our DFT code projects the states on free atoms' orbitals, made orthogonal by Löwdin's method, and our own script averages over energy, so counts and shares are approximate.", "A shell's centre is the mean energy of the middle 80% of its filled states, over all its element's atoms, and its marks are the means around their 10% and 90% points. Its count includes its share of the bonds, so a formally empty shell has one too.", "Energies are from the valence-band top, and states are counted down to −17 eV. A shell may have gaps between its marks, so its centre is a mean and needn't be a level. Weight in a distant band can pull a mark far out, and the centre too.", "The shares of the highest filled and the lowest empty state are means over any states that are degenerate with them. Those within 0.3 eV can differ, since a flatter band nearby can outweigh that state.", "The rest of the states lies in shells that aren't named, such as most elements' outer s, or in no orbital, as between the atoms."], "caution": "The crystal's structure or ground state is in some doubt; see the notes after the results.", "values": {"filled_shells": {"Ge 4s": {"electrons_per_atom": 1.3, "centre_eV": -9.33, "lower_mark_eV": -13.3, "upper_mark_eV": -4.9}, "Ge 4p": {"electrons_per_atom": 2.5, "centre_eV": null, "lower_mark_eV": null, "upper_mark_eV": -1.6}, "Si 3p": {"electrons_per_atom": 2.6, "centre_eV": null, "lower_mark_eV": null, "upper_mark_eV": -1.8}, "As 4s": {"electrons_per_atom": 1.7, "centre_eV": -10.72, "lower_mark_eV": -13.3, "upper_mark_eV": -4.1}, "As 4p": {"electrons_per_atom": 3.4, "centre_eV": -3.36, "lower_mark_eV": -7.7, "upper_mark_eV": -1.4}}, "shares_within_0.3_eV_of_the_valence_band_top_percent": {"As 4p": 56, "Ge 4p": 25, "As 4s": 10, "Si 3p": 4, "Ge 4s": 2, "the rest": 4}, "shares_within_0.3_eV_of_the_conduction_band_bottom_percent": {"As 4p": 42, "Ge 4s": 20, "Si 3p": 11, "Ge 4p": 10, "As 4s": 9, "the rest": 8}, "shares_of_the_highest_filled_state_percent": {"As 4p": 57, "Ge 4p": 23, "As 4s": 10, "Si 3p": 4, "the rest": 6}, "shares_of_the_lowest_empty_state_percent": {"As 4s": 23, "As 4p": 23, "Ge 4s": 22, "Si 3p": 15, "Ge 4p": 10, "the rest": 6}}, "structure": {"cell": {"a": 16.155, "b": 3.739, "c": 9.64, "beta": 105.27}, "sites": [["Ge", "4i", 0.1294, 0, 0.4183], ["Ge", "4i", 0.2409, 0, 0.2891], ["Si", "4i", 0.4342, 0, 0.912], ["As", "4i", 0.1491, 0, 0.043], ["As", "4i", 0.1586, 0, 0.6806], ["As", "4i", 0.4659, 0, 0.6813]], "relaxed_in": "r²SCAN+rVV10", "starting_structure": "a calculated one from the Open Quantum Materials Database"}, "ground_state": {"method": "r²SCAN+rVV10", "program": "our DFT code", "energy_above_hull_meV_per_atom": 7, "magnetic_order": "none"}, "notes_on_the_results": {"notes": ["Part of Ge 4p lies far down, among the s bands, which pull its lower mark down to −11.5 eV, and can pull its centre too, which comes out at −4.55 eV, so neither is given as a value.", "Part of Si 3p lies far down, among the s bands, which pull its lower mark down to −11.4 eV, and can pull its centre too, which comes out at −4.66 eV, so neither is given as a value.", "The remaining notes are on the crystal's structure and ground state.", "Another structure of this formula, one from OQMD in space group C2/m too but with its atoms arranged differently, lies 5 meV per atom below the crystal.", "At its size, the gap in r²SCAN+rVV10 is typically 20 to 40% too narrow, by our tests, and can be under half the real one."]}, "run_times": {"this_property": ["Our DFT code, r²SCAN+rVV10 single point with density of states (12 atoms, 256 k-points, 1,350-point k-mesh for the density of states): 56 s on 16 vCPUs (AMD EPYC)."]}}